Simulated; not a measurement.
{"material": "amorphous Sn₀.₇Ta₀.₃O₂.₁₅ on GaN", "family": "amorphous insulators on GaN and silicon carbide", "design": {"channel": "GaN", "host": "Sn", "guest": "Ta", "share": 0.3, "nitrogen": 0}, "what": "one periodic stack of amorphous Sn₀.₇Ta₀.₃O₂.₁₅ and GaN(0001), with two interfaces", "formula": "Ga120Sn24Ta10H18N120O82", "method": "Quenched from the melt with the learned potential PET-MAD, and partly relaxed in r²SCAN with the channel's inner planes held. The barriers use this stack's line-up, HSE06 edges for the channel, and dielectric-dependent PBE0 edges for the vibrating glass. The channel is two mirrored halves, whose backs are capped with hydrogen and face each other across a gap.", "check_against_measurements": {"summary": "Barriers for holes were compared with 18 photoemission values from three groups, mostly of simple oxides on GaN. A change of insulator within one group's values was 0.63 eV off, against 1.03 eV for predicting no change, but among the metal oxides alone it was hardly better than predicting no change. Barriers for electrons failed the same check (1.6 eV off, no better than no change), and oxynitrides, the interface's own dipole and the other properties are unchecked.", "properties": {"barrier for holes": {"bar": "missed, with an error in a change of 0.63 eV, where 0.5 was allowed and predicting no change gives 1.03", "least_change_taken_as_resolved": "0.65 eV"}}, "failed": {"barrier for electrons": "an error in a change of 1.63 eV, against a bar of 0.50 and 1.60 for predicting no change"}}, "known_limit": "Against 12 measured cases on GaN and SiC, ten of this method's conduction edges were within about 0.8 eV, as often high as low. MgO's was about 3 eV too low, and that of an oxide of Al and Ti 1.5 eV too high. So a change in the barrier for electrons between insulators was no better than predicting none.", "caveats": ["By our own rule, a cell is partly crystallised if its cations' strongest Bragg peak is over half a perfect crystal's. Glassy ones have 0.15 to 0.4 of it, and some lie between.", "The hybrid's gaps of these glasses can miss those of real films by about 2 eV either way. Silica's is 9.9 eV against a measured 8.9 (Afanas'ev and Stesmans, 2000), and MgO's barriers on GaN are 2.3 eV for holes and 0.1 for electrons, against a measured 1.2 and 2.8 (Supardan and colleagues, 2019)."], "quench_ps": 13.8, "partly_crystallised": false, "strongest_bragg_peak_of_the_cations": 0.316, "barriers_ev": {"electrons": -0.466, "holes": 1.439}, "r2scan_gap_at_one_k_point_ev": 1.451, "largest_force_left_ev_angstrom": 0.105, "structure_from_learned_potential": {"lattice_angstrom": [[9.567, 5.524, 0.0], [-9.567, 5.524, 0.0], [0.0, 0.0, 45.891]], "sites_fractional": [["Ga", 0.9891, 0.4956, 0.6123], ["Ga", 0.1605, 0.8304, 0.6127], ["Ga", 0.9953, 0.9952, 0.6085], ["Ga", 0.1599, 0.3319, 0.615], ["Ga", 0.3254, 0.6633, 0.612], ["Ga", 0.3245, 0.1638, 0.6113], ["Ga", 0.4937, 0.5014, 0.6101], ["Ga", 0.6608, 0.8311, 0.6097], ["Ga", 0.4949, 0.9974, 0.6126], ["Ga", 0.6561, 0.3301, 0.6117], ["Ga", 0.8271, 0.6668, 0.61], ["Ga", 0.8298, 0.1635, 0.6119], ["N", 0.158, 0.663, 0.5984], ["N", 0.3269, 0.9972, 0.5981], ["N", 0.1605, 0.1673, 0.5975], ["N", 0.3249, 0.4978, 0.5978], ["N", 0.4925, 0.8299, 0.5973], ["N", 0.4911, 0.3311, 0.5976], ["N", 0.6609, 0.6658, 0.5956], ["N", 0.8285, 0.9971, 0.5964], ["N", 0.6623, 0.1657, 0.5983], ["N", 0.8238, 0.4962, 0.5977], ["N", 0.9973, 0.8286, 0.5963], ["N", 0.9952, 0.3331, 0.5982], ["Ga", 0.1654, 0.6662, 0.5556], ["Ga", 0.3325, 0.9993, 0.5555], ["Ga", 0.1664, 0.1681, 0.5551], ["Ga", 0.3315, 0.4995, 0.5554], ["Ga", 0.4987, 0.8328, 0.555], ["Ga", 0.499, 0.3331, 0.555], ["Ga", 0.666, 0.6668, 0.5541], ["Ga", 0.8325, 0.9999, 0.5544], ["Ga", 0.6663, 0.1664, 0.5556], ["Ga", 0.8323, 0.4992, 0.5551], ["Ga", 0.0003, 0.8324, 0.5544], ["Ga", 0.0001, 0.3335, 0.5558], ["N", 0.0, 0.5, 0.5409], ["N", 0.1667, 0.8333, 0.5409], ["N", 0.0, 0.0, 0.5409], ["N", 0.1667, 0.3333, 0.5409], ["N", 0.3333, 0.6667, 0.5409], ["N", 0.3333, 0.1667, 0.5409], ["N", 0.5, 0.5, 0.5409], ["N", 0.6667, 0.8333, 0.5409], ["N", 0.5, 0.0, 0.5409], ["N", 0.6667, 0.3333, 0.5409], ["N", 0.8333, 0.6667, 0.5409], ["N", 0.8333, 0.1667, 0.5409], ["Ga", 0.0, 0.5, 0.4982], ["Ga", 0.1667, 0.8333, 0.4982], ["Ga", 0.0, 0.0, 0.4982], ["Ga", 0.1667, 0.3333, 0.4982], ["Ga", 0.3333, 0.6667, 0.4982], ["Ga", 0.3333, 0.1667, 0.4982], ["Ga", 0.5, 0.5, 0.4982], ["Ga", 0.6667, 0.8333, 0.4982], ["Ga", 0.5, 0.0, 0.4982], ["Ga", 0.6667, 0.3333, 0.4982], ["Ga", 0.8333, 0.6667, 0.4982], ["Ga", 0.8333, 0.1667, 0.4982], ["N", 0.1667, 0.6667, 0.4843], ["N", 0.3333, 1.0, 0.4843], ["N", 0.1667, 0.1667, 0.4843], ["N", 0.3333, 0.5, 0.4843], ["N", 0.5, 0.8333, 0.4843], ["N", 0.5, 0.3333, 0.4843], ["N", 0.6667, 0.6667, 0.4843], ["N", 0.8333, 1.0, 0.4843], ["N", 0.6667, 0.1667, 0.4843], ["N", 0.8333, 0.5, 0.4843], ["N", 0.0, 0.8333, 0.4843], ["N", 1.0, 0.3333, 0.4843], ["Ga", 0.1667, 0.6667, 0.4416], ["Ga", 0.3333, 1.0, 0.4416], ["Ga", 0.1667, 0.1667, 0.4416], ["Ga", 0.3333, 0.5, 0.4416], ["Ga", 0.5, 0.8333, 0.4416], ["Ga", 0.5, 0.3333, 0.4416], ["Ga", 0.6667, 0.6667, 0.4416], ["Ga", 0.8333, 1.0, 0.4416], ["Ga", 0.6667, 0.1667, 0.4416], ["Ga", 0.8333, 0.5, 0.4416], ["Ga", 0.0, 0.8333, 0.4416], ["Ga", 1.0, 0.3333, 0.4416], ["N", 0.0, 0.5, 0.4277], ["N", 0.1667, 0.8333, 0.4277], ["N", 0.0, 0.0, 0.4277], ["N", 0.1667, 0.3333, 0.4277], ["N", 0.3333, 0.6667, 0.4277], ["N", 0.3333, 0.1667, 0.4277], ["N", 0.5, 0.5, 0.4277], ["N", 0.6667, 0.8333, 0.4277], ["N", 0.5, 0.0, 0.4277], ["N", 0.6667, 0.3333, 0.4277], ["N", 0.8333, 0.6667, 0.4277], ["N", 0.8333, 0.1667, 0.4277], ["Ga", 0.0, 0.5, 0.385], ["Ga", 0.1667, 0.8333, 0.385], ["Ga", 0.0, 0.0, 0.385], ["Ga", 0.1667, 0.3333, 0.385], ["Ga", 0.3333, 0.6667, 0.385], ["Ga", 0.3333, 0.1667, 0.385], ["Ga", 0.5, 0.5, 0.385], ["Ga", 0.6667, 0.8333, 0.385], ["Ga", 0.5, 0.0, 0.385], ["Ga", 0.6667, 0.3333, 0.385], ["Ga", 0.8333, 0.6667, 0.385], ["Ga", 0.8333, 0.1667, 0.385], ["N", 0.1667, 0.6667, 0.3711], ["N", 0.3333, 1.0, 0.3711], ["N", 0.1667, 0.1667, 0.3711], ["N", 0.3333, 0.5, 0.3711], ["N", 0.5, 0.8333, 0.3711], ["N", 0.5, 0.3333, 0.3711], ["N", 0.6667, 0.6667, 0.3711], ["N", 0.8333, 1.0, 0.3711], ["N", 0.6667, 0.1667, 0.3711], ["N", 0.8333, 0.5, 0.3711], ["N", 0.0, 0.8333, 0.3711], ["N", 1.0, 0.3333, 0.3711], ["H", 0.3333, 1.0, 0.3488], ["H", 0.1667, 0.1667, 0.3488], ["H", 0.3333, 0.5, 0.3488], ["H", 0.5, 0.8333, 0.3488], ["H", 0.6667, 0.6667, 0.3488], ["H", 0.6667, 0.1667, 0.3488], ["H", 0.8333, 0.5, 0.3488], ["H", 0.0, 0.8333, 0.3488], ["H", 1.0, 0.3333, 0.3488], ["Ga", 0.007, 0.5071, 0.9999], ["Ga", 0.1728, 0.8366, 0.9996], ["Ga", 0.0042, 0.0068, 0.9993], ["Ga", 0.1701, 0.3374, 0.0006], ["Ga", 0.3388, 0.6717, 0.0011], ["Ga", 0.3393, 0.1717, 0.0002], ["Ga", 0.502, 0.5046, 0.002], ["Ga", 0.6694, 0.8332, 0.0009], ["Ga", 0.5056, 0.003, 0.9984], ["Ga", 0.6705, 0.3411, 0.0009], ["Ga", 0.8373, 0.6745, 0.9998], ["Ga", 0.8357, 0.1708, 0.998], ["N", 0.1725, 0.6707, 0.0148], ["N", 0.3394, 0.0047, 0.0134], ["N", 0.1717, 0.171, 0.0138], ["N", 0.3356, 0.5043, 0.0152], ["N", 0.5048, 0.8368, 0.0145], ["N", 0.5034, 0.3382, 0.0152], ["N", 0.6706, 0.6686, 0.0151], ["N", 0.8347, 0.0033, 0.0135], ["N", 0.6714, 0.1736, 0.0131], ["N", 0.8394, 0.5077, 0.0139], ["N", 0.006, 0.8402, 0.0132], ["N", 0.0018, 0.3368, 0.0135], ["Ga", 0.1674, 0.667, 0.0567], ["Ga", 0.3346, 0.0006, 0.0559], ["Ga", 0.1675, 0.1672, 0.0563], ["Ga", 0.3335, 0.5007, 0.057], ["Ga", 0.5006, 0.8339, 0.0565], ["Ga", 0.5004, 0.3337, 0.0569], ["Ga", 0.6674, 0.6669, 0.057], ["Ga", 0.8336, 0.0008, 0.056], ["Ga", 0.6675, 0.1673, 0.0558], ["Ga", 0.8343, 0.5012, 0.0563], ["Ga", 0.0011, 0.8344, 0.0559], ["Ga", 0.9998, 0.3337, 0.056], ["N", 0.0, 0.5, 0.0705], ["N", 0.1667, 0.8333, 0.0705], ["N", 0.0, 0.0, 0.0705], ["N", 0.1667, 0.3333, 0.0705], ["N", 0.3333, 0.6667, 0.0705], ["N", 0.3333, 0.1667, 0.0705], ["N", 0.5, 0.5, 0.0705], ["N", 0.6667, 0.8333, 0.0705], ["N", 0.5, 0.0, 0.0705], ["N", 0.6667, 0.3333, 0.0705], ["N", 0.8333, 0.6667, 0.0705], ["N", 0.8333, 0.1667, 0.0705], ["Ga", 0.0, 0.5, 0.1132], ["Ga", 0.1667, 0.8333, 0.1132], ["Ga", 0.0, 0.0, 0.1132], ["Ga", 0.1667, 0.3333, 0.1132], ["Ga", 0.3333, 0.6667, 0.1132], ["Ga", 0.3333, 0.1667, 0.1132], ["Ga", 0.5, 0.5, 0.1132], ["Ga", 0.6667, 0.8333, 0.1132], ["Ga", 0.5, 0.0, 0.1132], ["Ga", 0.6667, 0.3333, 0.1132], ["Ga", 0.8333, 0.6667, 0.1132], ["Ga", 0.8333, 0.1667, 0.1132], ["N", 0.1667, 0.6667, 0.1271], ["N", 0.3333, 1.0, 0.1271], ["N", 0.1667, 0.1667, 0.1271], ["N", 0.3333, 0.5, 0.1271], ["N", 0.5, 0.8333, 0.1271], ["N", 0.5, 0.3333, 0.1271], ["N", 0.6667, 0.6667, 0.1271], ["N", 0.8333, 1.0, 0.1271], ["N", 0.6667, 0.1667, 0.1271], ["N", 0.8333, 0.5, 0.1271], ["N", 0.0, 0.8333, 0.1271], ["N", 1.0, 0.3333, 0.1271], ["Ga", 0.1667, 0.6667, 0.1698], ["Ga", 0.3333, 1.0, 0.1698], ["Ga", 0.1667, 0.1667, 0.1698], ["Ga", 0.3333, 0.5, 0.1698], ["Ga", 0.5, 0.8333, 0.1698], ["Ga", 0.5, 0.3333, 0.1698], ["Ga", 0.6667, 0.6667, 0.1698], ["Ga", 0.8333, 1.0, 0.1698], ["Ga", 0.6667, 0.1667, 0.1698], ["Ga", 0.8333, 0.5, 0.1698], ["Ga", 0.0, 0.8333, 0.1698], ["Ga", 1.0, 0.3333, 0.1698], ["N", 0.0, 0.5, 0.1837], ["N", 0.1667, 0.8333, 0.1837], ["N", 0.0, 0.0, 0.1837], ["N", 0.1667, 0.3333, 0.1837], ["N", 0.3333, 0.6667, 0.1837], ["N", 0.3333, 0.1667, 0.1837], ["N", 0.5, 0.5, 0.1837], ["N", 0.6667, 0.8333, 0.1837], ["N", 0.5, 0.0, 0.1837], ["N", 0.6667, 0.3333, 0.1837], ["N", 0.8333, 0.6667, 0.1837], ["N", 0.8333, 0.1667, 0.1837], ["Ga", 0.0, 0.5, 0.2264], ["Ga", 0.1667, 0.8333, 0.2264], ["Ga", 0.0, 0.0, 0.2264], ["Ga", 0.1667, 0.3333, 0.2264], ["Ga", 0.3333, 0.6667, 0.2264], ["Ga", 0.3333, 0.1667, 0.2264], ["Ga", 0.5, 0.5, 0.2264], ["Ga", 0.6667, 0.8333, 0.2264], ["Ga", 0.5, 0.0, 0.2264], ["Ga", 0.6667, 0.3333, 0.2264], ["Ga", 0.8333, 0.6667, 0.2264], ["Ga", 0.8333, 0.1667, 0.2264], ["N", 0.1667, 0.6667, 0.2403], ["N", 0.3333, 1.0, 0.2403], ["N", 0.1667, 0.1667, 0.2403], ["N", 0.3333, 0.5, 0.2403], ["N", 0.5, 0.8333, 0.2403], ["N", 0.5, 0.3333, 0.2403], ["N", 0.6667, 0.6667, 0.2403], ["N", 0.8333, 1.0, 0.2403], ["N", 0.6667, 0.1667, 0.2403], ["N", 0.8333, 0.5, 0.2403], ["N", 0.0, 0.8333, 0.2403], ["N", 1.0, 0.3333, 0.2403], ["H", 0.3333, 1.0, 0.2626], ["H", 0.1667, 0.1667, 0.2626], ["H", 0.3333, 0.5, 0.2626], ["H", 0.5, 0.8333, 0.2626], ["H", 0.6667, 0.6667, 0.2626], ["H", 0.6667, 0.1667, 0.2626], ["H", 0.8333, 0.5, 0.2626], ["H", 0.0, 0.8333, 0.2626], ["H", 1.0, 0.3333, 0.2626], ["O", 0.3045, 0.1541, 0.6516], ["O", 0.6328, 0.73, 0.8239], ["Sn", 0.4812, 0.8397, 0.6752], ["O", 0.3531, 0.8271, 0.9127], ["Ta", 0.1826, 0.7034, 0.9311], ["O", 0.9436, 0.5915, 0.704], ["O", 0.7269, 0.4098, 0.8487], ["Sn", 0.0047, 0.4218, 0.7361], ["O", 0.632, 0.3311, 0.6523], ["O", 0.4252, 0.9331, 0.821], ["Ta", 0.9112, 0.0814, 0.9325], ["O", 0.8056, 0.8369, 0.6967], ["O", 0.1968, 0.8255, 0.9609], ["O", 0.6593, 0.8354, 0.6504], ["Ta", 0.138, 0.0427, 0.7828], ["O", 0.0093, 0.5742, 0.7589], ["O", 0.02, 0.6697, 0.9111], ["O", 0.7354, 0.7372, 0.8813], ["O", 0.5965, 0.8794, 0.8656], ["Sn", 0.8534, 0.0078, 0.6723], ["Sn", 0.6749, 0.8319, 0.7294], ["O", 0.1653, 0.9461, 0.8151], ["O", 0.956, 0.0075, 0.7767], ["O", 0.5137, 0.1188, 0.8619], ["Sn", 0.9203, 0.682, 0.7421], ["O", 0.5245, 0.2718, 0.9048], ["Sn", 0.487, 0.896, 0.7808], ["O", 0.6615, 0.7977, 0.9612], ["O", 0.7993, 0.6716, 0.649], ["Sn", 0.1392, 0.6557, 0.6777], ["O", 0.0603, 0.8292, 0.7695], ["O", 0.836, 0.69, 0.9591], ["O", 0.9739, 0.2523, 0.8143], ["O", 0.1375, 0.652, 0.8233], ["Sn", 0.1405, 0.9876, 0.6772], ["O", 0.3711, 0.3876, 0.9142], ["Sn", 0.3162, 0.0134, 0.8458], ["O", 0.9204, 0.8826, 0.9149], ["O", 0.1423, 0.823, 0.6543], ["Ta", 0.7311, 0.7396, 0.9267], ["O", 0.2936, 0.8132, 0.7648], ["O", 0.5289, 0.7059, 0.6991], ["O", 0.5235, 0.6825, 0.9136], ["Sn", 0.5383, 0.3326, 0.8648], ["O", 0.0122, 0.1901, 0.9008], ["Sn", 0.0136, 0.7169, 0.8083], ["O", 0.5579, 0.7654, 0.7672], ["O", 0.3118, 0.8074, 0.7025], ["Ta", 0.5669, 0.6973, 0.8625], ["O", 0.2076, 0.3553, 0.8489], ["Ta", 0.3207, 0.4996, 0.936], ["O", 0.9847, 0.9637, 0.648], ["Sn", 0.7895, 0.4244, 0.6821], ["O", 0.1652, 0.3557, 0.6536], ["O", 0.5042, 0.0197, 0.745], ["O", 0.088, 0.2996, 0.7365], ["Ta", 0.2079, 0.5402, 0.8387], ["O", 0.8618, 0.3077, 0.7031], ["O", 0.7993, 0.1771, 0.8626], ["Sn", 0.4548, 0.2535, 0.684], ["O", 0.4846, 0.5021, 0.9617], ["O", 0.4995, 0.4883, 0.8539], ["Sn", 0.3542, 0.3811, 0.8183], ["O", 0.3546, 0.678, 0.9599], ["O", 0.966, 0.0166, 0.8488], ["O", 0.6765, 0.0294, 0.802], ["O", 0.4909, 0.9924, 0.6518], ["O", 0.6709, 0.5162, 0.696], ["Sn", 0.9738, 0.872, 0.8728], ["O", 0.2139, 0.222, 0.7947], ["Sn", 0.8474, 0.3741, 0.8735], ["O", 0.8621, 0.1787, 0.9582], ["O", 0.0083, 0.0387, 0.9603], ["O", 0.1922, 0.3705, 0.9614], ["O", 0.3002, 0.5271, 0.806], ["O", 0.5066, 0.5321, 0.6495], ["O", 0.6152, 0.2642, 0.707], ["O", 0.1807, 0.943, 0.8772], ["Sn", 0.8734, 0.134, 0.7819], ["O", 0.3278, 0.0566, 0.6998], ["Sn", 0.6543, 0.6434, 0.7877], ["O", 0.8263, 0.6192, 0.7874], ["Sn", 0.0052, 0.2079, 0.8562], ["O", 0.8489, 0.1565, 0.651], ["O", 0.7282, 0.9457, 0.9183], ["Sn", 0.1743, 0.3258, 0.6956], ["O", 0.0925, 0.8522, 0.7149], ["O", 0.1489, 0.5084, 0.7022], ["O", 0.6635, 0.9851, 0.6976], ["O", 0.3616, 0.3469, 0.7016], ["Sn", 0.6196, 0.0374, 0.8437], ["Sn", 0.6929, 0.1491, 0.7258], ["O", 0.6724, 0.3857, 0.9615], ["O", 0.9679, 0.5118, 0.6526], ["Sn", 0.5243, 0.8545, 0.9349], ["Ta", 0.6546, 0.6477, 0.6737], ["O", 0.9241, 0.721, 0.8446], ["O", 0.3755, 0.2206, 0.8383], ["O", 0.0541, 0.1051, 0.6939], ["O", 0.3125, 0.6845, 0.6522], ["O", 0.2723, 0.0714, 0.7541], ["O", 0.3625, 0.6429, 0.8614], ["O", 0.5495, 0.0048, 0.9606], ["O", 0.8235, 0.3692, 0.9144], ["O", 0.3792, 0.2047, 0.961], ["Ta", 0.5008, 0.3534, 0.9383], ["Ta", 0.277, 0.9195, 0.7341], ["O", 0.0351, 0.4227, 0.8618], ["O", 0.6823, 0.5463, 0.9188], ["O", 0.7644, 0.0247, 0.7462], ["O", 0.1993, 0.5412, 0.9161], ["O", 0.5095, 0.4496, 0.7899], ["Sn", 0.8512, 0.5305, 0.9378], ["O", 0.0152, 0.5439, 0.9606], ["O", 0.7433, 0.7048, 0.7464], ["O", 0.8292, 0.2702, 0.7598]]}, "structure_after_r2scan": {"lattice_angstrom": [[9.567, 5.524, 0.0], [-9.567, 5.524, 0.0], [0.0, 0.0, 45.891]], "sites_fractional": [["Ga", 0.9916, 0.4943, 0.6118], ["Ga", 0.1629, 0.8292, 0.6124], ["Ga", 0.9983, 0.9939, 0.6083], ["Ga", 0.1625, 0.3307, 0.6145], ["Ga", 0.3281, 0.6624, 0.6112], ["Ga", 0.3275, 0.163, 0.6112], ["Ga", 0.4955, 0.4996, 0.6096], ["Ga", 0.6631, 0.8295, 0.6093], ["Ga", 0.4975, 0.9964, 0.6124], ["Ga", 0.6593, 0.3285, 0.6111], ["Ga", 0.8293, 0.6653, 0.6097], ["Ga", 0.8325, 0.1615, 0.6119], ["N", 0.1603, 0.6622, 0.5983], ["N", 0.3293, 0.9962, 0.5982], ["N", 0.1632, 0.1661, 0.5976], ["N", 0.327, 0.4965, 0.5976], ["N", 0.4953, 0.8291, 0.5972], ["N", 0.4939, 0.3299, 0.5976], ["N", 0.663, 0.6643, 0.5956], ["N", 0.8311, 0.9954, 0.5965], ["N", 0.6652, 0.1642, 0.5982], ["N", 0.8265, 0.4953, 0.5976], ["N", 0.9993, 0.8272, 0.5962], ["N", 0.9973, 0.3315, 0.5983], ["Ga", 0.1657, 0.6663, 0.5553], ["Ga", 0.3328, 0.9993, 0.5554], ["Ga", 0.1668, 0.168, 0.555], ["Ga", 0.3318, 0.4993, 0.5551], ["Ga", 0.4991, 0.8329, 0.5548], ["Ga", 0.4993, 0.3328, 0.5548], ["Ga", 0.6664, 0.6667, 0.554], ["Ga", 0.8329, 0.9998, 0.5543], ["Ga", 0.6667, 0.1662, 0.5554], ["Ga", 0.8326, 0.4992, 0.5549], ["Ga", 0.0004, 0.8322, 0.5542], ["Ga", 0.0002, 0.3332, 0.5556], ["N", 0.0, 0.5, 0.5409], ["N", 0.1667, 0.8333, 0.5409], ["N", 0.0, 0.0, 0.5409], ["N", 0.1667, 0.3333, 0.5409], ["N", 0.3333, 0.6667, 0.5409], ["N", 0.3333, 0.1667, 0.5409], ["N", 0.5, 0.5, 0.5409], ["N", 0.6667, 0.8333, 0.5409], ["N", 0.5, 0.0, 0.5409], ["N", 0.6667, 0.3333, 0.5409], ["N", 0.8333, 0.6667, 0.5409], ["N", 0.8333, 0.1667, 0.5409], ["Ga", 0.0, 0.5, 0.4982], ["Ga", 0.1667, 0.8333, 0.4982], ["Ga", 0.0, 0.0, 0.4982], ["Ga", 0.1667, 0.3333, 0.4982], ["Ga", 0.3333, 0.6667, 0.4982], ["Ga", 0.3333, 0.1667, 0.4982], ["Ga", 0.5, 0.5, 0.4982], ["Ga", 0.6667, 0.8333, 0.4982], ["Ga", 0.5, 0.0, 0.4982], ["Ga", 0.6667, 0.3333, 0.4982], ["Ga", 0.8333, 0.6667, 0.4982], ["Ga", 0.8333, 0.1667, 0.4982], ["N", 0.1667, 0.6667, 0.4843], ["N", 0.3333, 1.0, 0.4843], ["N", 0.1667, 0.1667, 0.4843], ["N", 0.3333, 0.5, 0.4843], ["N", 0.5, 0.8333, 0.4843], ["N", 0.5, 0.3333, 0.4843], ["N", 0.6667, 0.6667, 0.4843], ["N", 0.8333, 1.0, 0.4843], ["N", 0.6667, 0.1667, 0.4843], ["N", 0.8333, 0.5, 0.4843], ["N", 0.0, 0.8333, 0.4843], ["N", 1.0, 0.3333, 0.4843], ["Ga", 0.1667, 0.6667, 0.4416], ["Ga", 0.3333, 1.0, 0.4416], ["Ga", 0.1667, 0.1667, 0.4416], ["Ga", 0.3333, 0.5, 0.4416], ["Ga", 0.5, 0.8333, 0.4416], ["Ga", 0.5, 0.3333, 0.4416], ["Ga", 0.6667, 0.6667, 0.4416], ["Ga", 0.8333, 1.0, 0.4416], ["Ga", 0.6667, 0.1667, 0.4416], ["Ga", 0.8333, 0.5, 0.4416], ["Ga", 0.0, 0.8333, 0.4416], ["Ga", 1.0, 0.3333, 0.4416], ["N", 0.0, 0.5, 0.4277], ["N", 0.1667, 0.8333, 0.4277], ["N", 0.0, 0.0, 0.4277], ["N", 0.1667, 0.3333, 0.4277], ["N", 0.3333, 0.6667, 0.4277], ["N", 0.3333, 0.1667, 0.4277], ["N", 0.5, 0.5, 0.4277], ["N", 0.6667, 0.8333, 0.4277], ["N", 0.5, 0.0, 0.4277], ["N", 0.6667, 0.3333, 0.4277], ["N", 0.8333, 0.6667, 0.4277], ["N", 0.8333, 0.1667, 0.4277], ["Ga", 0.0, 0.5, 0.385], ["Ga", 0.1667, 0.8333, 0.385], ["Ga", 0.0, 0.0, 0.385], ["Ga", 0.1667, 0.3333, 0.385], ["Ga", 0.3333, 0.6667, 0.385], ["Ga", 0.3333, 0.1667, 0.385], ["Ga", 0.5, 0.5, 0.385], ["Ga", 0.6667, 0.8333, 0.385], ["Ga", 0.5, 0.0, 0.385], ["Ga", 0.6667, 0.3333, 0.385], ["Ga", 0.8333, 0.6667, 0.385], ["Ga", 0.8333, 0.1667, 0.385], ["N", 0.1667, 0.6667, 0.3711], ["N", 0.3333, 1.0, 0.3711], ["N", 0.1667, 0.1667, 0.3711], ["N", 0.3333, 0.5, 0.3711], ["N", 0.5, 0.8333, 0.3711], ["N", 0.5, 0.3333, 0.3711], ["N", 0.6667, 0.6667, 0.3711], ["N", 0.8333, 1.0, 0.3711], ["N", 0.6667, 0.1667, 0.3711], ["N", 0.8333, 0.5, 0.3711], ["N", 0.0, 0.8333, 0.3711], ["N", 1.0, 0.3333, 0.3711], ["H", 0.3333, 1.0, 0.3488], ["H", 0.1667, 0.1667, 0.3488], ["H", 0.3333, 0.5, 0.3488], ["H", 0.5, 0.8333, 0.3488], ["H", 0.6667, 0.6667, 0.3488], ["H", 0.6667, 0.1667, 0.3488], ["H", 0.8333, 0.5, 0.3488], ["H", 0.0, 0.8333, 0.3488], ["H", 1.0, 0.3333, 0.3488], ["Ga", 0.0066, 0.5065, 0.9998], ["Ga", 0.1729, 0.8357, 0.9996], ["Ga", 0.0044, 0.0062, 0.9998], ["Ga", 0.1702, 0.3373, 0.0008], ["Ga", 0.3393, 0.6709, 0.0011], ["Ga", 0.3389, 0.1704, 0.0005], ["Ga", 0.5017, 0.5034, 0.0019], ["Ga", 0.6692, 0.832, 0.0011], ["Ga", 0.5063, 0.002, 0.9986], ["Ga", 0.67, 0.3399, 0.0009], ["Ga", 0.8369, 0.6732, 0.0001], ["Ga", 0.8358, 0.1696, 0.9981], ["N", 0.1726, 0.6698, 0.0145], ["N", 0.3395, 0.0034, 0.0133], ["N", 0.172, 0.171, 0.0139], ["N", 0.336, 0.5039, 0.0151], ["N", 0.505, 0.8358, 0.0145], ["N", 0.5035, 0.3375, 0.0151], ["N", 0.6703, 0.6673, 0.015], ["N", 0.8347, 0.0024, 0.0135], ["N", 0.6716, 0.1727, 0.013], ["N", 0.8392, 0.5067, 0.0137], ["N", 0.006, 0.839, 0.013], ["N", 0.0017, 0.3364, 0.0132], ["Ga", 0.1674, 0.6669, 0.0566], ["Ga", 0.3345, 0.0003, 0.056], ["Ga", 0.1675, 0.1673, 0.0564], ["Ga", 0.3335, 0.5006, 0.057], ["Ga", 0.5006, 0.8338, 0.0567], ["Ga", 0.5004, 0.3338, 0.057], ["Ga", 0.6673, 0.6667, 0.0571], ["Ga", 0.8334, 0.0007, 0.0562], ["Ga", 0.6674, 0.1672, 0.0558], ["Ga", 0.8343, 0.5011, 0.0563], ["Ga", 0.0011, 0.8343, 0.056], ["Ga", 0.9998, 0.3337, 0.056], ["N", 0.0, 0.5, 0.0705], ["N", 0.1667, 0.8333, 0.0705], ["N", 0.0, 0.0, 0.0705], ["N", 0.1667, 0.3333, 0.0705], ["N", 0.3333, 0.6667, 0.0705], ["N", 0.3333, 0.1667, 0.0705], ["N", 0.5, 0.5, 0.0705], ["N", 0.6667, 0.8333, 0.0705], ["N", 0.5, 0.0, 0.0705], ["N", 0.6667, 0.3333, 0.0705], ["N", 0.8333, 0.6667, 0.0705], ["N", 0.8333, 0.1667, 0.0705], ["Ga", 0.0, 0.5, 0.1132], ["Ga", 0.1667, 0.8333, 0.1132], ["Ga", 0.0, 0.0, 0.1132], ["Ga", 0.1667, 0.3333, 0.1132], ["Ga", 0.3333, 0.6667, 0.1132], ["Ga", 0.3333, 0.1667, 0.1132], ["Ga", 0.5, 0.5, 0.1132], ["Ga", 0.6667, 0.8333, 0.1132], ["Ga", 0.5, 0.0, 0.1132], ["Ga", 0.6667, 0.3333, 0.1132], ["Ga", 0.8333, 0.6667, 0.1132], ["Ga", 0.8333, 0.1667, 0.1132], ["N", 0.1667, 0.6667, 0.1271], ["N", 0.3333, 1.0, 0.1271], ["N", 0.1667, 0.1667, 0.1271], ["N", 0.3333, 0.5, 0.1271], ["N", 0.5, 0.8333, 0.1271], ["N", 0.5, 0.3333, 0.1271], ["N", 0.6667, 0.6667, 0.1271], ["N", 0.8333, 1.0, 0.1271], ["N", 0.6667, 0.1667, 0.1271], ["N", 0.8333, 0.5, 0.1271], ["N", 0.0, 0.8333, 0.1271], ["N", 1.0, 0.3333, 0.1271], ["Ga", 0.1667, 0.6667, 0.1698], ["Ga", 0.3333, 1.0, 0.1698], ["Ga", 0.1667, 0.1667, 0.1698], ["Ga", 0.3333, 0.5, 0.1698], ["Ga", 0.5, 0.8333, 0.1698], ["Ga", 0.5, 0.3333, 0.1698], ["Ga", 0.6667, 0.6667, 0.1698], ["Ga", 0.8333, 1.0, 0.1698], ["Ga", 0.6667, 0.1667, 0.1698], ["Ga", 0.8333, 0.5, 0.1698], ["Ga", 0.0, 0.8333, 0.1698], ["Ga", 1.0, 0.3333, 0.1698], ["N", 0.0, 0.5, 0.1837], ["N", 0.1667, 0.8333, 0.1837], ["N", 0.0, 0.0, 0.1837], ["N", 0.1667, 0.3333, 0.1837], ["N", 0.3333, 0.6667, 0.1837], ["N", 0.3333, 0.1667, 0.1837], ["N", 0.5, 0.5, 0.1837], ["N", 0.6667, 0.8333, 0.1837], ["N", 0.5, 0.0, 0.1837], ["N", 0.6667, 0.3333, 0.1837], ["N", 0.8333, 0.6667, 0.1837], ["N", 0.8333, 0.1667, 0.1837], ["Ga", 0.0, 0.5, 0.2264], ["Ga", 0.1667, 0.8333, 0.2264], ["Ga", 0.0, 0.0, 0.2264], ["Ga", 0.1667, 0.3333, 0.2264], ["Ga", 0.3333, 0.6667, 0.2264], ["Ga", 0.3333, 0.1667, 0.2264], ["Ga", 0.5, 0.5, 0.2264], ["Ga", 0.6667, 0.8333, 0.2264], ["Ga", 0.5, 0.0, 0.2264], ["Ga", 0.6667, 0.3333, 0.2264], ["Ga", 0.8333, 0.6667, 0.2264], ["Ga", 0.8333, 0.1667, 0.2264], ["N", 0.1667, 0.6667, 0.2403], ["N", 0.3333, 1.0, 0.2403], ["N", 0.1667, 0.1667, 0.2403], ["N", 0.3333, 0.5, 0.2403], ["N", 0.5, 0.8333, 0.2403], ["N", 0.5, 0.3333, 0.2403], ["N", 0.6667, 0.6667, 0.2403], ["N", 0.8333, 1.0, 0.2403], ["N", 0.6667, 0.1667, 0.2403], ["N", 0.8333, 0.5, 0.2403], ["N", 0.0, 0.8333, 0.2403], ["N", 1.0, 0.3333, 0.2403], ["H", 0.3333, 1.0, 0.2626], ["H", 0.1667, 0.1667, 0.2626], ["H", 0.3333, 0.5, 0.2626], ["H", 0.5, 0.8333, 0.2626], ["H", 0.6667, 0.6667, 0.2626], ["H", 0.6667, 0.1667, 0.2626], ["H", 0.8333, 0.5, 0.2626], ["H", 0.0, 0.8333, 0.2626], ["H", 1.0, 0.3333, 0.2626], ["O", 0.3133, 0.1526, 0.6518], ["O", 0.6405, 0.7239, 0.8233], ["Sn", 0.4911, 0.8361, 0.6742], ["O", 0.3528, 0.8244, 0.9127], ["Ta", 0.18, 0.7024, 0.9304], ["O", 0.9477, 0.5923, 0.703], ["O", 0.7333, 0.4005, 0.8486], ["Sn", 0.0158, 0.4167, 0.7358], ["O", 0.64, 0.3272, 0.652], ["O", 0.4333, 0.9304, 0.8201], ["Ta", 0.9112, 0.0778, 0.9326], ["O", 0.8127, 0.8305, 0.6965], ["O", 0.1922, 0.8214, 0.9606], ["O", 0.6637, 0.83, 0.6502], ["Ta", 0.1417, 0.0295, 0.7837], ["O", 0.0146, 0.5669, 0.7578], ["O", 0.016, 0.6689, 0.9104], ["O", 0.7366, 0.7311, 0.8817], ["O", 0.6001, 0.8726, 0.8648], ["Sn", 0.8605, 0.002, 0.672], ["Sn", 0.684, 0.8255, 0.7294], ["O", 0.1713, 0.9362, 0.8164], ["O", 0.9604, 0.9976, 0.7777], ["O", 0.5207, 0.1102, 0.8627], ["Sn", 0.9333, 0.6805, 0.7416], ["O", 0.5177, 0.2633, 0.9048], ["Sn", 0.4949, 0.8902, 0.7806], ["O", 0.6595, 0.7937, 0.9612], ["O", 0.8032, 0.6672, 0.649], ["Sn", 0.1479, 0.6533, 0.677], ["O", 0.055, 0.8168, 0.772], ["O", 0.8313, 0.683, 0.9592], ["O", 0.9802, 0.2411, 0.8145], ["O", 0.1395, 0.6396, 0.8221], ["Sn", 0.1512, 0.9878, 0.677], ["O", 0.3676, 0.3834, 0.9142], ["Sn", 0.3236, 0.0078, 0.8467], ["O", 0.9195, 0.8777, 0.9158], ["O", 0.1493, 0.8217, 0.6545], ["Ta", 0.7293, 0.7344, 0.9272], ["O", 0.3042, 0.8103, 0.7633], ["O", 0.5363, 0.7011, 0.6991], ["O", 0.522, 0.6774, 0.9133], ["Sn", 0.5464, 0.3282, 0.8651], ["O", 0.0138, 0.1872, 0.9011], ["Sn", 0.0118, 0.705, 0.81], ["O", 0.5654, 0.7609, 0.7666], ["O", 0.3227, 0.8053, 0.7013], ["Ta", 0.5711, 0.6909, 0.8619], ["O", 0.213, 0.3447, 0.8487], ["Ta", 0.3181, 0.4971, 0.9356], ["O", 0.9927, 0.9611, 0.6479], ["Sn", 0.7983, 0.4209, 0.6818], ["O", 0.1707, 0.3494, 0.6534], ["O", 0.5182, 0.018, 0.7451], ["O", 0.1017, 0.2978, 0.7362], ["Ta", 0.2111, 0.529, 0.8378], ["O", 0.8732, 0.3063, 0.7029], ["O", 0.8053, 0.1697, 0.8622], ["Sn", 0.4682, 0.256, 0.6837], ["O", 0.483, 0.4987, 0.9615], ["O", 0.5059, 0.4819, 0.8535], ["Sn", 0.3601, 0.3715, 0.818], ["O", 0.3548, 0.6756, 0.9598], ["O", 0.9768, 0.0065, 0.8503], ["O", 0.6848, 0.0227, 0.8014], ["O", 0.4984, 0.9898, 0.6517], ["O", 0.6692, 0.504, 0.6953], ["Sn", 0.9809, 0.8611, 0.875], ["O", 0.2209, 0.2094, 0.7952], ["Sn", 0.8551, 0.3666, 0.8735], ["O", 0.86, 0.1742, 0.9581], ["O", 0.006, 0.0346, 0.9606], ["O", 0.1915, 0.3696, 0.9614], ["O", 0.3013, 0.513, 0.8051], ["O", 0.51, 0.5276, 0.6492], ["O", 0.6261, 0.2592, 0.7069], ["O", 0.1893, 0.9367, 0.8784], ["Sn", 0.8813, 0.1262, 0.7816], ["O", 0.3402, 0.0597, 0.7], ["Sn", 0.6624, 0.6337, 0.7879], ["O", 0.8266, 0.6015, 0.7892], ["Sn", 0.0113, 0.1972, 0.8565], ["O", 0.8532, 0.1498, 0.651], ["O", 0.728, 0.9419, 0.9183], ["Sn", 0.1834, 0.3225, 0.6952], ["O", 0.1056, 0.8502, 0.7157], ["O", 0.1572, 0.5071, 0.7019], ["O", 0.6713, 0.9812, 0.6973], ["O", 0.3704, 0.3446, 0.7013], ["Sn", 0.6261, 0.032, 0.8431], ["Sn", 0.7053, 0.1453, 0.7253], ["O", 0.6697, 0.3799, 0.9612], ["O", 0.9748, 0.5081, 0.6525], ["Sn", 0.524, 0.8508, 0.9348], ["Ta", 0.6574, 0.6404, 0.6734], ["O", 0.932, 0.7073, 0.8476], ["O", 0.3862, 0.2143, 0.8382], ["O", 0.0617, 0.1009, 0.6942], ["O", 0.3192, 0.6809, 0.6517], ["O", 0.2767, 0.0582, 0.7552], ["O", 0.366, 0.6343, 0.8602], ["O", 0.5461, 0.9989, 0.9606], ["O", 0.8203, 0.3636, 0.9139], ["O", 0.3762, 0.2006, 0.9612], ["Ta", 0.4967, 0.3481, 0.9383], ["Ta", 0.294, 0.9203, 0.7329], ["O", 0.0414, 0.4142, 0.8617], ["O", 0.6793, 0.54, 0.9184], ["O", 0.7789, 0.0206, 0.745], ["O", 0.1956, 0.5395, 0.916], ["O", 0.514, 0.4419, 0.7893], ["Sn", 0.8477, 0.5248, 0.9374], ["O", 0.0128, 0.5408, 0.9601], ["O", 0.7548, 0.7, 0.7469], ["O", 0.8405, 0.2647, 0.7595]]}, "definitions": "The barrier for holes is the channel's valence edge less the insulator's, and that for electrons is the insulator's conduction edge less the channel's. By our own rule, the glass's valence edge passes over one filled level for every 20 anions, which in oxides usually puts it 0.2 to 0.7 eV under the highest, and with nitrogen can put it further. Its conduction edge passes over up to as many empty levels that are spread over fewer than ten atoms.", "run_times": ["r²SCAN and HSE06 on the channel's crystal (4 atoms): 11 s on 16 vCPUs (Intel Xeon).", "melt, quench and vibrations of the glass with PET-MAD, 6 runs (104 atoms): 1,802 to 2,399 s each on 4 vCPUs (AMD EPYC).", "r²SCAN relaxation of the glass in the DFT code, 6 runs (104 atoms): 273 to 554 s each on 16 vCPUs (Intel Xeon).", "levels of the glass in the DFT code, once with HSE06 and twice with dielectric-dependent PBE0, 6 runs (104 atoms): 422 to 854 s each on 16 vCPUs (Intel Xeon).", "melt and quench of the insulator on the channel with PET-MAD, 10 runs (284 atoms): 548 to 3,017 s each on 16 vCPUs (AMD EPYC, Intel Xeon).", "r²SCAN relaxation of the stack in the DFT code, 10 runs (374 atoms): 491 to 1,434 s each on 16 vCPUs (Intel Xeon)."]}